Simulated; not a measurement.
{"formula": "YGa2", "space_group": "P6/mmm", "property": "an error bar on a formation energy", "method": {"name": "BEEF-vdW's ensemble, starting from the crystal as relaxed in r²SCAN", "program": "VASP 6.6.1", "settings": {"compare": "elements"}, "run_in": "BEEF-vdW", "as_run": ["Energies in BEEF-vdW, by VASP. Each spread is one standard deviation over its ensemble of functionals, with the structures and densities held.", "The crystal was relaxed again in BEEF-vdW, and its volume grew by 2.2%."], "by_quantity": ["formation energy: BEEF-vdW, with its ensemble's spread"], "in_general": "The crystal, its elements and competing phases are relaxed in BEEF-vdW, a trained functional with an ensemble of variants (Wellendorff et al., 2012). Of our 124 nonmagnetic compounds, 65% had a measured enthalpy within one spread. BEEF-vdW's formation enthalpies were 0.18 eV per atom too shallow for insulators, 0.12 for carbides, nitrides and borides, and about right for intermetallics. The spread misses errors that all variants share, as in NiO. VASP gives the energies, their parts, forces and stresses, and ASE makes the ensemble's members from the parts. Our own scripts step the structures to their minima, take differences between phases, and work out the members' spread and shares."}, "notes": ["Energies in BEEF-vdW, by VASP. Each spread is one standard deviation over its ensemble of functionals, with the structures and densities held.", "It wasn't set against any competing phase."], "structure": {"cell": {"a": 4.176, "c": 4.135}, "sites": [["Y", "1a", 0, 0, 0], ["Ga", "2d", "1/3", "2/3", 0.5]], "relaxed_in": "r²SCAN", "starting_structure": "a measured one from the Crystallography Open Database"}, "values": {"formation_energy_in_BEEF-vdW_in_eV_per_atom": -0.62, "spread_of_the_formation_energy_over_BEEF-vdW's_ensemble_in_eV_per_atom": 0.113}, "notes_on_the_results": {"notes": ["The crystal was relaxed again in BEEF-vdW, and its volume grew by 2.2%.", "Formation energy: −0.620 eV per atom, with a spread of 0.113, from hcp Y (space group P6_3/mmc) and α-Ga (space group Cmce)."], "on_the_method": {"uncertainty_of_the_calculation": {"formation energy": "0.11 eV per atom"}}}, "run_times": {"this_calculation": ["VASP, BEEF-vdW single point (3 atoms, 5×5×5 k-mesh, light settings): 12 s on 16 vCPUs (Intel Xeon).", "The learned potential PET-OMat, finite-difference Hessian to precondition DFT's relaxation, 2 runs (3 atoms): 10 to 14 s each on 4 vCPUs (AMD EPYC).", "VASP, BEEF-vdW relaxation, 2 runs (3 atoms): 71 s (7×7×7 k-mesh, 4 steps) and 3.8 min (13×13×13 k-mesh, 3 steps) on 16 vCPUs.", "VASP, BEEF-vdW single point with its error ensemble, 3 runs: from 35 s (2 atoms, 2,250 k-points) to 2.6 min (4 atoms, 1,440 k-points) on 16 vCPUs, summing to 4.1 min.", "Together these used 2.5 vCPU-hours."]}}